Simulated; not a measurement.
{"formula": "Li3GdP2", "space_group": "P-3m1", "property": "magnetic ordering temperature, exchange couplings and magnons", "method": {"name": "r²SCAN fit to collinear orders' energies, with a classical Monte Carlo", "program": "The DFT code and UppASD 6.0.2", "known_error": "Our tests had too few crystals with such spins to give its error."}, "notes": ["These values belong to the calculated collinear order, which may well not be the real one, and another order would have others.", "The couplings are from the energies of collinear orders, with the relaxed crystal held. 16 runs were made, in cells of up to 24 atoms. The k-meshes have 48 to 144 points.", "The Curie–Weiss temperature is much rougher than an ordering temperature, and can have the wrong sign where couplings compete.", "With the same couplings, quantum spins S would have mean-field and Curie–Weiss temperatures (S + 1)/S times as large as these classical ones.", "The model leaves out the spins' dipolar energy, which matters where they order at a few kelvin.", "The remaining notes are on the crystal's structure and ground state.", "r²SCAN can choose the wrong magnetic order, or give one to a crystal that really has none."], "caution": "Some of these results are doubtful; see the notes after them.", "structure": {"cell": {"a": 4.127, "c": 6.664}, "sites": [["Li", "1a", 0, 0, 0], ["Li", "2d", "1/3", "2/3", 0.1445], ["Gd", "1b", 0, 0, 0.5], ["P", "2d", "1/3", "2/3", 0.7541]], "relaxed_in": "r²SCAN", "starting_structure": "a calculated one, made by putting other elements into a structure from the Materials Project or the Crystallography Open Database and relaxing it with the learned potential PET-OMat"}, "values": {"neel_temperature_K": null}, "ground_state": {"method": "r²SCAN", "program": "dft", "energy_above_hull_meV_per_atom": 0, "magnetic_order": "antiferromagnetic", "kind_of_order_is_decided_in_this_method": false}, "notes_on_the_results": {"notes": ["The fit is too poor for any of the figures below to be given as a value. Such a misfit comes from couplings of more than two spins, from orbitals that are filled differently in different orders, or from longer couplings than could be fitted.", "They are fitted to E = −Σ J e·e over pairs of unit vectors, so a positive J favours parallel spins. There are 5 couplings, out to 8.3 Å, which take in those of longer bonds. Of the couplings, 3 are too small to tell from none, and taken as none. The fit misses the energies by 0.13 meV per spin, where those energies span 0.94 meV per spin. The spins are Gd 7.0 μB, by the orders' net moments.", "The chief couplings in meV, each with the first atom's number of such neighbours and how their spins lie: Gd–Gd +0.14 (6 at 4.13 Å, parallel), −0.04 (12 at 7.84 Å, opposed).", "All of one atom's couplings add up to: Gd +1.33 meV. In such a sum each counts as positive where it favours this order. In the model, parallel spins lie 0.47 meV per spin above this order, with the structure held.", "In the model this order is stable against every small turn, so no spiral, canting or other order lies lower.", "In a classical Monte Carlo (UppASD) it orders at 4.2 K, against 5.1 K in mean field. The Curie–Weiss temperature is +1.5 K for these classical spins.", "Magnons, by UppASD's linear spin-wave theory without anisotropy: their band is 0.50 meV wide, and long waves travel at 0.13 km/s in the fastest direction and 0.10 in the slowest.", "The remaining notes are on the crystal's structure and ground state.", "The magnetic order is undecided, since the lowest states are too close to rank with confidence.", "The gap depends on the order: in r²SCAN and on the same k-points, another state, with a net moment of 7.0 μB per formula unit, has a gap that is 0.32 eV narrower.", "At its size, the gap in r²SCAN is typically 20 to 40% too narrow, by our tests, and can be under half the real one."]}, "run_times": {"this_property": ["r²SCAN single point, 6 runs (12 atoms, spin-polarised): from 11 s (144 k-points) to 23 s (90 k-points) on 4 vCPUs (Intel Xeon), summing to 1.8 min.", "r²SCAN single point, 10 runs (24 atoms, spin-polarised): from 7 s (50 k-points) to 19 s (48 k-points) on 16 vCPUs (Intel Xeon), summing to 2.3 min.", "UppASD, classical Heisenberg Monte Carlo temperature scan with the model's ground state and spin waves (2 spins and 18 couplings per cell, supercells of some thousands of spins): 22 s on 16 vCPUs (AMD EPYC).", "Together these used 50 vCPU-minutes."]}}